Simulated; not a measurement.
{"formula": "Ga2Ge2O7", "space_group": "C2/m", "property": "effective masses", "method": {"name": "r²SCAN without spin–orbit coupling or phonons, as the bare bands' conductivity masses, averaged over each edge's carriers at 300 K", "program": "The DFT code and BoltzTraP2 26.3.1", "known_error": "In our tests against HSE06 with spin–orbit coupling, r²SCAN's mean masses were 8% off for the electrons of 12 semiconductors and 13% off for the holes of nine, which were mostly too light."}, "notes": ["A carrier's mass is the harmonic mean over directions.", "The distance to the next band is the least at one k-point, among the states within 0.1 eV of the edge.", "Coordinates of k are in the reciprocal axes of the conventional cell.", "The remaining notes are on the crystal's structure and ground state.", "The gap in r²SCAN is typically 20 to 30% too narrow, by our tests."], "caution": "The crystal's structure or ground state is in some doubt; see the notes after the results.", "structure": {"cell": {"a": 6.114, "b": 8.454, "c": 4.888, "beta": 101.78}, "sites": [["Ga", "4g", 0, 0.309, 0], ["Ge", "4i", 0.2488, 0, 0.3944], ["O", "2c", 0, 0, 0.5], ["O", "4i", 0.4291, 0, 0.7354], ["O", "8j", 0.2362, 0.1771, 0.2017]], "relaxed_in": "r²SCAN", "starting_structure": "a calculated one from the Open Quantum Materials Database"}, "values": {"electron_mass_mₑ": 0.29, "electron_masses_by_direction_mₑ": {"along a": 0.28, "normal to the ab plane": 0.29, "along b": 0.3}, "electron_density_of_states_mass_mₑ": 0.29, "effective_density_of_conduction_states_at_300_K_per_cm3": 3.8e+18, "conduction_bottom_at": "Γ", "distance_to_the_next_conduction_band_eV": 3.89, "hole_mass_mₑ": 2.5, "hole_masses_by_direction_mₑ": {"at 37° from a": 1.5, "along b": 2.9, "at 37° from the normal to the ab plane": 4.6}, "hole_density_of_states_mass_mₑ": 4.4, "effective_density_of_valence_states_at_300_K_per_cm3": 2.3e+20, "valence_top_at": "near k = (0.36, 0, 0.3)", "distance_to_the_next_valence_band_eV": 0.02}, "ground_state": {"method": "r²SCAN", "program": "dft", "energy_above_hull_meV_per_atom": 82, "magnetic_order": "none"}, "notes_on_the_results": {"notes": ["The remaining notes are on the crystal's structure and ground state.", "Another structure of this formula, one built by analogy in space group C2/c, lies 47 meV per atom below the crystal."]}, "run_times": {"this_property": ["r²SCAN single point with band energies, 2 runs (11 atoms, 80 k-points): 5 s (bands at 1 k-point) and 15 s (bands at 144 k-points) on 4 vCPUs (AMD EPYC).", "r²SCAN single point with band energies, 4 runs (11 atoms, 80 k-points): from 6 s (bands at 320 k-points) to 14 s (bands at 293 k-points) on 16 vCPUs, summing to 39 s.", "BoltzTraP2, band interpolation and Boltzmann transport (11 atoms, 4 bands, 659 irreducible k-points): 10 s on 4 vCPUs (Intel Xeon).", "Together these used 12 vCPU-minutes."]}}